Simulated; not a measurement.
{"formula": "Cs3TlU2Te6", "space_group": "C2/m", "property": "relaxed structure and formation energy", "method": {"name": "r²SCAN+rVV10", "program": "dft", "known_error": "On compounds of Pa to Cm in our tests, with or without rVV10, it missed over 50 measured formation enthalpies by 0.07 to 0.08 eV per atom and 147 volumes by 2.2% on average. Its competing phases and elements may have used any of our builds. Put on one zero, their energies agreed within 0.13 meV per atom in nine of ten, but about one magnetic run in fifty ended in another state."}, "notes": ["A learned potential took the relaxation's first steps, and DFT finished it. No distortion of lower symmetry was looked for, except any that an order of spins or orbitals brings, so the crystal may be unstable against one.", "The values with spin–orbit coupling rest on a further run, with no atom moved and the spins started along c. All the others leave it out. With Pa to Cm we haven't tested the coupling's effect on the formation energy against measurement, and it can differ much between functionals and between programs.", "The hull is built from a list of measured and predicted phases of these elements, in the same method. Most of those were relaxed by a learned potential and then loosely by DFT, which in a few left the potential's cell as it was.", "In our tests the cohesive energies of Th to Cm missed by up to 1 eV per atom.", "Without spin–orbit coupling, which lowers free atoms of Tl, Pb, Bi and Po, the cohesive energy is too high.", "A label such as Cs1 counts that element's sites, in the structure's order.", "The formation energy is relative to bcc Cs, hcp Tl, α-U and trigonal Te.", "Our list of phases has no other structure of this formula, so none was compared.", "A partly filled 5f shell has several states in r²SCAN, and a calculation can end in one that is up to 0.1 eV per atom above the lowest, with another gap and another ranking of the magnetic orders. In our tests, r²SCAN's volumes for metals with moments on uranium ran from 4% too small to 7% too large.", "The moments on uranium are the spins alone, without the orbital moment, which opposes the spin and is usually as large or larger. The real moments on uranium, and their order, may be quite different, and in many such metals they vanish.", "Uranium has no stable isotope, so this crystal is radioactive.", "Its two gaps alone don't show whether spin–orbit coupling has inverted the bands.", "r²SCAN+rVV10 can give a metal moments that are too large, or that the real one lacks, and can choose the wrong order."], "caution": "Some of these results are doubtful; see the notes after them.", "values": {"formation_energy_eV_per_atom": -1.115, "energy_above_hull_meV_per_atom": 0, "cohesive_energy_eV_per_atom": 3.76, "band_gap_eV": 0.0, "states_at_fermi_level_per_eV_per_atom": 0.19, "unenhanced_sommerfeld_coefficient_mJ_per_K2_per_mol_of_atoms": 0.44, "density_g_per_cm3": 6.19, "volume_Å3_per_atom": 41.24, "magnetic_order": "ferromagnetic", "kind_of_order_is_decided_in_this_method": false, "net_moment_μB_per_formula_unit": 4.0, "formation_energy_with_spin_orbit_eV_per_atom": -1.106, "band_gap_with_spin_orbit_eV": 0.07, "dimensions_of_bonding": 3, "is_polar": false, "nearest_neighbours_Å": {"U–Te": 3.08, "Tl–Te": 3.36, "Cs–Te": 3.66}, "neighbours": {"Cs1": "6 Te (2 at 3.66 and 4 at 3.88 Å)", "Cs2": "6 Te (2 at 3.73, 2 at 3.81 and 2 at 3.89 Å)", "Tl": "6 Te (2 at 3.36 and 4 at 3.42 Å) [TlTe₆ octahedron, angles 82 to 98°]", "U": "6 Te (2 at 3.08 and 4 at 3.09 Å) [UTe₆ octahedron, angles 81 to 96°]", "Te1": "2 U at 3.08 Å, 1 Tl at 3.36 Å and 3 Cs (1 at 3.66 and 2 at 3.81 Å)", "Te2": "2 U at 3.09 Å (97° apart), 1 Tl at 3.42 Å and 3 Cs (1 at 3.73, 1 at 3.88 and 1 at 3.89 Å)"}, "lowest_mixture_of_other_formulas": [{"formula": "Cs2UTe3", "space_group": "P2_1/c", "share_of_atoms": 0.75, "formation_energy_eV_per_atom": -1.241, "structure_is_by_analogy": true}, {"formula": "Tl2UTe3", "space_group": "C2/m", "share_of_atoms": 0.25, "formation_energy_eV_per_atom": -0.7, "structure_is_from": "Alexandria"}], "energy_above_that_mixture_meV_per_atom": -9}, "structure": {"cell": {"a": 8.103, "b": 13.928, "c": 9.158, "beta": 106.73}, "sites": [["Cs", "2a", 0, 0, 0], ["Cs", "4g", 0, 0.3488, 0], ["Tl", "2d", 0, 0.5, 0.5], ["U", "4h", 0, 0.1683, 0.5], ["Te", "4i", 0.1998, 0, 0.6886], ["Te", "8j", 0.2488, 0.3175, 0.6976]], "relaxed_in": "r²SCAN+rVV10", "before_relaxation": {"source": "a calculated one from the Alexandria database", "space_group": "C2/m", "cell": {"a": 8.212, "b": 14.178, "c": 9.22, "beta": 107.13}, "sites": [["Cs", "2a", 0, 0, 0], ["Cs", "4g", 0, 0.346, 0], ["Tl", "2d", 0, 0.5, 0.5], ["U", "4h", 0, 0.1679, 0.5], ["Te", "4i", 0.1959, 0, 0.6872], ["Te", "8j", 0.2493, 0.3158, 0.6935]]}}, "notes_on_the_results": {"notes": ["The states at the Fermi level are averaged over about 0.1 eV. Its bands overlap so little that this average may be what gives it most of them, so they and the Sommerfeld coefficient are only rough.", "Another state ties with parallel spins, which are shown by convention.", "Through its 6 Te, Tl shares edges with 6 U. Through its 6 Te, U shares edges with 3 Tl and 3 U. That count leaves out Cs.", "The relaxed crystal is itself among the listed phases, one from Alexandria.", "The magnetic order is undecided, since the lowest states are too close to rank with confidence.", "Any gap is under 0.05 eV, as the valence and conduction bands touch or nearly do. DFT can miss strong correlation in the 5f bands of uranium, so the real states at the Fermi level may be quite different.", "Its bands, in r²SCAN+rVV10, touch or overlap only slightly, and that functional can close a real gap."]}, "run_times": {"relaxation_and_ground_state": ["The learned potential PET-OMat, first guess at the structure, which DFT may not use (12 atoms): 9 s on 4 vCPUs (AMD EPYC).", "r²SCAN+rVV10 single point (12 atoms, 3×3×3 k-mesh, spin-polarised): 74 s on 4 vCPUs (Intel Xeon).", "r²SCAN+rVV10 single point, 12 runs (light settings): from 21 s (12 atoms, 100 k-points) to 2.1 min (24 atoms, 64 k-points, spin-polarised) on 16 vCPUs, summing to 14 min.", "r²SCAN+rVV10 relaxation, 9 runs (spin-polarised): from 2.9 min (24 atoms, 48 k-points, 2 steps) to 50 min (48 atoms, 48 k-points, 2 steps) on 16 vCPUs, summing to 87 min.", "r²SCAN+rVV10 single point, 6 runs (spin-polarised, light settings): from 34 s (12 atoms, 96 k-points) to 2.1 min (24 atoms, 50 k-points) on 16 vCPUs (Intel Xeon), summing to 5.8 min.", "r²SCAN+rVV10 single point with band energies, 4 runs (12 atoms, 192 k-points, spin-polarised): from 3.2 min (bands at 51 k-points) to 3.5 min (bands at 153 k-points) on 16 vCPUs (Intel Xeon), summing to 13 min.", "r²SCAN+rVV10 single point with density of states (12 atoms, 45 k-points, 360-point k-mesh for the density of states, spin-polarised): 1.8 min on 16 vCPUs (AMD EPYC).", "r²SCAN+rVV10+SOC single point with density of states (12 atoms, 45 k-points, 360-point k-mesh for the density of states): 12 min on 16 vCPUs (Intel Xeon).", "r²SCAN+rVV10+SOC single point with band energies, 2 runs (12 atoms, 45 k-points): 86 s (with a search for the band edges over many further k-points) and 2.2 min (bands at 18 k-points) on 16 vCPUs (Intel Xeon).", "Together these used 37 vCPU-hours."]}}